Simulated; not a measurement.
{"material": "amorphous Si₀.₆Tb₀.₄O₁.₈ on monolayer WS₂", "family": "amorphous insulators on monolayer channels", "design": {"channel": "WS2", "host": "Si", "guest": "Tb", "share": 0.4, "nitrogen": 0}, "what": "one cell of amorphous Si₀.₆Tb₀.₄O₁.₈", "formula": "Tb16O72Si24", "method": "Quenched from the melt with the learned potential PET-MAD, which also gave the vibrations, and relaxed with its cell in r²SCAN (our DFT code). The gap with vibrations is from one snapshot, so its difference from the gap at rest is noisy. A gap is at Γ. It passes over one filled level for every 20 anions, and up to as many empty ones that are spread over fewer than ten atoms. The optical permittivity is from r²SCAN in VASP.", "check_against_measurements": {"summary": "This method failed its check, against 20 barriers for holes by photoemission on MoS₂ and WS₂ of one or more layers. A change of insulator was 1.31 eV off (root mean square), where 0.5 was allowed and predicting no change gives 1.28. The values were 1.0 eV off, and the worst, one each of TiO₂ and ZnO, 2.5 eV. Three changes of channel on silica were 0.95 eV off, against 0.57. Six conduction edges by internal photoemission were from 0.4 eV too low to 1.4 eV too high. These figures are from before hydrogen was tethered to the anions in the melt. The channel's gap, which the barrier for electrons subtracts, is unchecked, as are the density, the permittivity and the bonds.", "properties": {}}, "known_limit": "Where our DFT code holds a lanthanide's 4f shell in the core, it uses pslibrary's PAW files with an added f projector. That projector was set by agreement with VASP, so a repeat in VASP isn't wholly independent.", "caveats": ["The learned potential treated Tb as Y. DFT has Tb with its 4f shell in the core, so the edges leave out any 4f levels.", "By our own rule, a cell is partly crystallised if its cations' strongest Bragg peak is over half a perfect crystal's. Glassy ones have 0.15 to 0.4 of it, and some lie between.", "The hybrid's gaps of these glasses can miss those of real films by about 2 eV either way. Silica's is 9.9 eV against a measured 8.9 (Afanas'ev and Stesmans, 2000)."], "quench_ps": 13.8, "partly_crystallised": false, "density_g_cm3": 4.655, "optical_permittivity_zz": 2.832, "gap_ev": {"r2scan": 4.95, "hse06": 6.058, "dielectric_dependent_pbe0": 7.817, "dielectric_dependent_pbe0_with_vibrations": 7.286}, "cations": {"Si": {"anions_around": 4.0, "median_bond_angstrom": 1.626}, "Tb": {"anions_around": 6.75, "median_bond_angstrom": 2.33}}, "largest_force_left_ev_angstrom": 0.035, "structure_from_learned_potential": {"lattice_angstrom": [[11.64, 0.0, 0.0], [0.0, 11.64, 0.0], [0.0, 0.0, 11.64]], "sites_fractional": [["O", 0.8517, 0.6738, 0.6008], ["O", 0.6097, 0.9978, 0.3153], ["O", 0.8197, 0.4123, 0.3074], ["Si", 0.9572, 0.4551, 0.2904], ["O", 0.4514, 0.1608, 0.8411], ["Tb", 0.0327, 0.1691, 0.3152], ["Si", 0.342, 0.0817, 0.877], ["O", 0.9072, 0.6876, 0.8196], ["Tb", 0.5002, 0.572, 0.3268], ["O", 0.4336, 0.6526, 0.1392], ["O", 0.293, 0.5969, 0.9751], ["O", 0.0373, 0.5306, 0.6927], ["O", 0.776, 0.4644, 0.9475], ["O", 0.6805, 0.639, 0.7499], ["O", 0.6864, 0.3759, 0.5261], ["Tb", 0.5104, 0.7016, 0.6487], ["Si", 0.3744, 0.5371, 0.0691], ["Tb", 0.9202, 0.6022, 0.013], ["O", 0.195, 0.9465, 0.2584], ["Tb", 0.0746, 0.449, 0.5179], ["O", 0.0647, 0.4827, 0.9249], ["Si", 0.7586, 0.7162, 0.2492], ["Si", 0.2555, 0.8589, 0.9053], ["Si", 0.4365, 0.7876, 0.0836], ["O", 0.8589, 0.7843, 0.3217], ["O", 0.9609, 0.555, 0.3883], ["O", 0.9238, 0.0793, 0.8134], ["O", 0.152, 0.6215, 0.5187], ["Si", 0.7474, 0.334, 0.9881], ["O", 0.7801, 0.2769, 0.7101], ["O", 0.5656, 0.5542, 0.5313], ["O", 0.4442, 0.6225, 0.8065], ["Si", 0.6441, 0.8973, 0.9695], ["O", 0.6667, 0.231, 0.3132], ["O", 0.4583, 0.1922, 0.385], ["O", 0.8387, 0.2339, 0.9613], ["Tb", 0.0397, 0.7179, 0.6396], ["O", 0.8045, 0.633, 0.153], ["Si", 0.5629, 0.4226, 0.5812], ["O", 0.7132, 0.3335, 0.1232], ["O", 0.781, 0.8426, 0.734], ["Si", 0.1097, 0.4723, 0.7944], ["O", 0.1364, 0.9179, 0.9347], ["O", 0.7257, 0.0434, 0.6611], ["O", 0.0511, 0.8517, 0.4276], ["Tb", 0.4421, 0.2776, 0.9981], ["Si", 0.9249, 0.8956, 0.3728], ["Si", 0.4407, 0.2174, 0.5224], ["Si", 0.5951, 0.9267, 0.2016], ["O", 0.1261, 0.3359, 0.7521], ["O", 0.2393, 0.5256, 0.7717], ["O", 0.9933, 0.4764, 0.1583], ["Tb", 0.3035, 0.1054, 0.2076], ["O", 0.2587, 0.3183, 0.9375], ["Si", 0.2151, 0.107, 0.4967], ["Tb", 0.1377, 0.3679, 0.0844], ["O", 0.8798, 0.214, 0.2255], ["O", 0.0584, 0.2248, 0.9366], ["O", 0.5521, 0.1621, 0.5836], ["O", 0.3019, 0.4481, 0.1434], ["O", 0.5383, 0.8001, 0.9876], ["O", 0.5658, 0.4015, 0.7173], ["O", 0.8505, 0.9586, 0.4721], ["O", 0.9918, 0.7712, 0.039], ["Si", 0.6722, 0.9279, 0.7164], ["Si", 0.8048, 0.3069, 0.5799], ["O", 0.6253, 0.3031, 0.9226], ["O", 0.623, 0.9687, 0.8446], ["O", 0.3508, 0.7151, 0.5722], ["O", 0.0105, 0.8865, 0.6965], ["O", 0.1479, 0.1968, 0.1647], ["Tb", 0.9369, 0.045, 0.6293], ["O", 0.2543, 0.7674, 0.3757], ["Si", 0.8018, 0.7024, 0.7296], ["O", 0.4797, 0.4705, 0.0063], ["Tb", 0.6042, 0.5068, 0.8653], ["O", 0.8974, 0.4065, 0.5549], ["O", 0.5791, 0.8707, 0.6351], ["Tb", 0.6886, 0.0741, 0.4628], ["O", 0.2456, 0.7468, 0.8192], ["O", 0.8329, 0.1931, 0.5045], ["O", 0.0832, 0.1311, 0.5353], ["O", 0.0474, 0.3606, 0.3451], ["Tb", 0.0597, 0.9188, 0.1169], ["O", 0.2373, 0.9684, 0.484], ["O", 0.6689, 0.8098, 0.1999], ["Si", 0.53, 0.2655, 0.2872], ["O", 0.4687, 0.2156, 0.1731], ["Tb", 0.7875, 0.5473, 0.4709], ["O", 0.5276, 0.4017, 0.2939], ["O", 0.3201, 0.1662, 0.5694], ["O", 0.3478, 0.9462, 0.8452], ["O", 0.9628, 0.9852, 0.2746], ["O", 0.6825, 0.6431, 0.3444], ["Si", 0.7733, 0.2941, 0.2419], ["Si", 0.3095, 0.6221, 0.8397], ["Tb", 0.9373, 0.8812, 0.881], ["Si", 0.9417, 0.1428, 0.9354], ["O", 0.7673, 0.8434, 0.9631], ["Si", 0.1705, 0.2492, 0.854], ["O", 0.2227, 0.162, 0.3702], ["O", 0.449, 0.3565, 0.5346], ["O", 0.9504, 0.0361, 0.0227], ["O", 0.313, 0.8185, 0.0288], ["O", 0.3355, 0.1022, 0.0157], ["Tb", 0.6267, 0.1877, 0.7616], ["Si", 0.2757, 0.6638, 0.4689], ["O", 0.4598, 0.8786, 0.1882], ["O", 0.2282, 0.1324, 0.8091], ["Si", 0.1843, 0.8853, 0.3841], ["O", 0.6214, 0.988, 0.0764], ["O", 0.3379, 0.5626, 0.4006]]}, "structure_after_r2scan": {"lattice_angstrom": [[11.312, -0.259, 0.444], [-0.259, 11.495, -0.422], [0.444, -0.422, 12.023]], "sites_fractional": [["O", 0.8716, 0.6549, 0.6117], ["O", 0.6063, 0.9883, 0.3296], ["O", 0.8271, 0.43, 0.2851], ["Si", 0.9674, 0.4786, 0.2569], ["O", 0.4661, 0.1515, 0.8508], ["Tb", 0.9922, 0.2007, 0.3472], ["Si", 0.3521, 0.0686, 0.8853], ["O", 0.8958, 0.6835, 0.8215], ["Tb", 0.4986, 0.5849, 0.3722], ["O", 0.3945, 0.6559, 0.1483], ["O", 0.2703, 0.5714, 0.9828], ["O", 0.0851, 0.4681, 0.6367], ["O", 0.7818, 0.4764, 0.9377], ["O", 0.6706, 0.6576, 0.7485], ["O", 0.7, 0.3822, 0.5211], ["Tb", 0.5024, 0.7054, 0.6654], ["Si", 0.3556, 0.5325, 0.0767], ["Tb", 0.9258, 0.6086, 0.0043], ["O", 0.1849, 0.9144, 0.2288], ["Tb", 0.1256, 0.4646, 0.4542], ["O", 0.0508, 0.519, 0.8524], ["Si", 0.7519, 0.7097, 0.2519], ["Si", 0.2498, 0.8519, 0.9184], ["Si", 0.4159, 0.7834, 0.095], ["O", 0.8579, 0.8, 0.2966], ["O", 0.9823, 0.5762, 0.3595], ["O", 0.9383, 0.0659, 0.8127], ["O", 0.1613, 0.6634, 0.5398], ["Si", 0.7487, 0.3467, 0.9753], ["O", 0.8022, 0.2854, 0.6758], ["O", 0.5743, 0.5583, 0.5478], ["O", 0.4395, 0.6301, 0.8248], ["Si", 0.6454, 0.8739, 0.9836], ["O", 0.6663, 0.2472, 0.2898], ["O", 0.4568, 0.1957, 0.3904], ["O", 0.8317, 0.2393, 0.9313], ["Tb", 0.0651, 0.6696, 0.7036], ["O", 0.7979, 0.6268, 0.1505], ["Si", 0.5764, 0.4275, 0.59], ["O", 0.7217, 0.3432, 0.1079], ["O", 0.7962, 0.8511, 0.7305], ["Si", 0.1251, 0.4424, 0.7571], ["O", 0.1372, 0.9277, 0.9483], ["O", 0.7257, 0.0507, 0.6891], ["O", 0.0462, 0.8721, 0.4186], ["Tb", 0.4426, 0.2821, 0.0144], ["Si", 0.9162, 0.9023, 0.3765], ["Si", 0.4404, 0.219, 0.5263], ["Si", 0.5884, 0.9121, 0.2172], ["O", 0.141, 0.3042, 0.7654], ["O", 0.2596, 0.5094, 0.7598], ["O", 0.0035, 0.4866, 0.1252], ["Tb", 0.3098, 0.0789, 0.2052], ["O", 0.2626, 0.3081, 0.9508], ["Si", 0.1934, 0.1508, 0.4956], ["Tb", 0.1286, 0.3251, 0.1112], ["O", 0.8939, 0.2324, 0.1997], ["O", 0.057, 0.2168, 0.9507], ["O", 0.5456, 0.1621, 0.5855], ["O", 0.2963, 0.4278, 0.144], ["O", 0.5307, 0.781, 0.0048], ["O", 0.5822, 0.4111, 0.7212], ["O", 0.8343, 0.9297, 0.49], ["O", 0.9837, 0.7882, 0.0413], ["Si", 0.6762, 0.9301, 0.7393], ["Si", 0.8177, 0.3007, 0.5463], ["O", 0.6221, 0.3191, 0.9198], ["O", 0.6265, 0.9446, 0.8705], ["O", 0.4039, 0.71, 0.5161], ["O", 0.0364, 0.854, 0.7157], ["O", 0.1424, 0.1575, 0.1922], ["Tb", 0.9501, 0.9883, 0.6409], ["O", 0.2665, 0.8124, 0.3971], ["Si", 0.8055, 0.7057, 0.7281], ["O", 0.4749, 0.4819, 0.01], ["Tb", 0.607, 0.5285, 0.8747], ["O", 0.9243, 0.3784, 0.4866], ["O", 0.5858, 0.875, 0.6511], ["Tb", 0.6743, 0.0367, 0.4909], ["O", 0.2286, 0.7272, 0.839], ["O", 0.8134, 0.1779, 0.4693], ["O", 0.0696, 0.1073, 0.5527], ["O", 0.0608, 0.3817, 0.2881], ["Tb", 0.0333, 0.9533, 0.1262], ["O", 0.2288, 0.0405, 0.3993], ["O", 0.635, 0.781, 0.2253], ["Si", 0.5255, 0.2738, 0.2925], ["O", 0.4617, 0.2194, 0.1827], ["Tb", 0.8124, 0.5488, 0.4628], ["O", 0.5121, 0.4109, 0.3157], ["O", 0.3099, 0.17, 0.5676], ["O", 0.355, 0.9281, 0.8508], ["O", 0.9454, 0.0109, 0.2999], ["O", 0.6961, 0.6411, 0.3603], ["Si", 0.7784, 0.3067, 0.2192], ["Si", 0.3, 0.605, 0.8557], ["Tb", 0.941, 0.8786, 0.891], ["Si", 0.9308, 0.1407, 0.9304], ["O", 0.7624, 0.8064, 0.9616], ["Si", 0.1794, 0.2341, 0.8665], ["O", 0.1708, 0.2663, 0.4324], ["O", 0.4555, 0.3597, 0.5514], ["O", 0.9162, 0.0428, 0.0197], ["O", 0.3026, 0.8135, 0.0319], ["O", 0.3398, 0.0922, 0.0218], ["Tb", 0.6338, 0.2161, 0.752], ["Si", 0.2763, 0.6937, 0.4607], ["O", 0.4433, 0.8874, 0.1934], ["O", 0.2388, 0.1135, 0.8242], ["Si", 0.1779, 0.9056, 0.3618], ["O", 0.6399, 0.9626, 0.098], ["O", 0.2944, 0.5742, 0.3803]]}, "run_times": ["r²SCAN and HSE06 on the channel in our DFT code, 2 runs (3 to 12 atoms): 22 to 28 s each on 16 vCPUs (AMD EPYC, Intel Xeon).", "melt, quench and vibrations of the glass with PET-MAD, 6 runs (112 atoms): 1,760 to 2,272 s each on 4 vCPUs (AMD EPYC, Intel Xeon).", "r²SCAN relaxation of the glass in our DFT code, 6 runs (112 atoms): 105 to 449 s each on 16 vCPUs (AMD EPYC, Intel Xeon).", "levels of the glass in our DFT code, once with HSE06 and twice with dielectric-dependent PBE0, 6 runs (112 atoms): 232 to 529 s each on 16 vCPUs (AMD EPYC, Intel Xeon).", "melt and quench of the film with PET-MAD, 16 runs (124 atoms): 1,040 to 4,933 s each on 4 vCPUs (AMD EPYC, Intel Xeon).", "relaxation of the sheet on the film with PET-MAD and D3, 16 runs (160 atoms): 317 to 821 s each on 4 vCPUs (AMD EPYC, Intel Xeon).", "r²SCAN+rVV10 relaxation of the stack in our DFT code, 16 runs (160 atoms): 62 to 259 s each on 16 vCPUs (AMD EPYC, Intel Xeon)."]}